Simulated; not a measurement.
{"formula": "Cu3Sn", "space_group": "Pmmn", "property": "dilute substitutional solute", "of": {"solute": "Ru"}, "method": {"name": "r²SCAN supercell, relaxed in a fixed cell and corrected for its strain", "program": "dft", "known_error": "In pure non-magnetic metals, plain r²SCAN missed 22 measured heats of solution by 0.13 eV on average and up to 0.5, 32 changes of volume by 0.6 Å³ and up to 3.8, with transition metals' the worst, and 18 bindings with a vacancy by 0.07 eV and up to 0.2, and all three heats at saturation were 0.3 to 0.7 eV too high; no compound was checked."}, "notes": ["One atom of Ru took the place of one of Cu or Sn in a supercell of 64 atoms that repeats every 10.2 Å, and the atoms were relaxed in the fixed cell. Each of three unlike sites was calculated.", "An element's sites are numbered in the order in which the structure lists them.", "The values leave out spin–orbit coupling.", "The remaining notes are on the crystal's structure and ground state.", "r²SCAN puts grey tin, the reference for Sn, about 0.1 eV per atom too far below white tin, the metal (against the real difference in Mehl et al., arXiv:2010.07168). So a metal's formation energy can be about 0.1 eV too high for each Sn atom, as our fit to measured intermetallics also finds, with a wide scatter. That changes its energy above the hull only where elemental Sn is a competing phase."], "caution": "The crystal's structure or ground state is in some doubt; see the notes after the results.", "values": {"replaces": "Cu", "site": ["Cu", "4e", 0.25, 0.503, 0.6553], "heat_of_solution_from_its_element_eV": 0.37, "chemical_potential_of_the_replaced_atom_for_that_heat_from_its_element_eV": 0.0, "heat_of_solution_at_saturation_eV": 0.92, "change_of_volume_Å3_per_solute_atom": 1.7}, "structure": {"origin_choice": 2, "cell": {"a": 4.288, "b": 5.46, "c": 4.792}, "sites": [["Cu", "2a", 0.25, 0.25, 0.201], ["Cu", "4e", 0.25, 0.503, 0.6553], ["Sn", "2b", 0.25, 0.75, 0.1578]], "relaxed_in": "r²SCAN", "starting_structure": "a calculated one from the Materials Project"}, "ground_state": {"method": "r²SCAN", "program": "dft", "energy_above_hull_meV_per_atom": 32, "magnetic_order": "none"}, "notes_on_the_results": {"notes": ["Its heat of solution on Cu2 is 0.37 eV, counted from hcp Ru (space group P6_3/mmc). By these energies the host lies above a mixture of other phases, and so can't grow in equilibrium. The conditions that those would set stand in for its growth, with a chemical potential, counted from the element at 0 K, of 0.00 eV for Cu. The heat would be 0.44 eV on Cu1 and 1.37 eV on Sn. At saturation the heat on Cu2 is 0.92 eV, with chemical potentials, counted from the elements at 0 K, of −0.55 eV for Ru and 0.00 eV for Cu, in equilibrium with elemental Cu, elemental Sn and solid Ru₃Sn₇ from the Materials Project. The higher the heat at saturation, the less dissolves. The host lies 32 meV per atom above its competing phases of other formulas, and is taken as level with them for the chemical potentials, which is a convention: setting them by the host and some of those phases could move a heat by many times that much.", "With the Ru on Cu2, relaxing moves the nearest atoms: 8 Cu by 0.05 Å outwards on average; 4 Sn by 0.04 Å inwards on average. The Ru ends 0.08 Å off the site, and as nearest neighbours has 4 Sn at 2.65 to 2.73 Å and 8 Cu at 2.66 to 2.91 Å. By the cell's stress and the host's bulk modulus, each atom of Ru would swell the crystal by 1.7 Å³, or 12% of a mean atom's volume. The Ru has next to no moment.", "On Cu1 the Ru would change the volume by +1.7 Å³, has next to no moment, and has 4 Sn at 2.65 to 2.71 Å and 8 Cu at 2.70 to 2.87 Å. On Sn it would change the volume by −7.2 Å³, has a moment of 0.98 μB, and has 12 Cu at 2.64 to 2.67 Å.", "No site between the atoms was calculated. Each cell was relaxed again after the Ru had been pushed 0.3 Å off its place, so that no symmetry could hold it. That gained no more than 0.02 eV. A lower form may still have been missed. Zero-point motion and the entropy of vibrations are left out.", "The remaining notes are on the crystal's structure and ground state.", "Another structure of this formula, one from the Materials Project in space group P6_3/mmc, lies 5 meV per atom below the crystal."]}, "run_times": {"this_property": ["Choice of a supercell: 2 s on 16 vCPUs (Intel Xeon).", "r²SCAN single point (8 atoms, 1,512 k-points): 27 s on 4 vCPUs (Intel Xeon 6975P-C).", "r²SCAN single point, 8 runs: from 12 s (8 atoms, 1,512 k-points) to 9.3 min (64 atoms, 189 k-points, spin-polarised) on 16 vCPUs (AMD EPYC), summing to 24 min.", "r²SCAN relaxation in a fixed cell, 10 runs (64 atoms, 3×3×3 k-mesh): from 57 s (4 steps) to 11 min (spin-polarised, 5 steps) on 16 vCPUs, summing to 25 min.", "Together these used 13 vCPU-hours.", "Its runs, timed or not, include those on the perfect crystal, but not any shared ones behind its elements' energies and its competing phases."]}}